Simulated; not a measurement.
{"formula": "BiSn2Cl7", "space_group": "C2/c", "property": "Bader charges", "method": {"name": "r²SCAN+rVV10, with Bader's analysis of the density", "program": "our DFT code", "known_error": "In our tests on over 100 crystals, our DFT code's and VASP's mean charges of an element differed by 0.01 e in the median, and by about 0.3 e at most, in perchlorates, where our DFT code's match a calculation with all the electrons."}, "notes": ["Sites are numbered by element in the order of the structure's list, and are given only where an element's atoms differ by 0.05 e or more.", "A Bader charge is not an oxidation state: in a salt it's usually smaller, and in an alloy it also counts how the atoms share the space.", "Our own script averages the atoms' charges, and gives any maximum of the density on a bond between two like atoms of a non-metal or metalloid to those atoms.", "The values leave out spin–orbit coupling.", "The remaining notes are on the crystal's structure and ground state.", "Without spin–orbit coupling, the gap in r²SCAN+rVV10 of a compound of Pb, Bi or Po can be far wider than the real one, as it is in PbTe and Bi₂Te₃.", "With spin–orbit coupling a gap in r²SCAN+rVV10 is usually too narrow, so it needn't be nearer the real one than the gap without."], "caution": "The crystal's structure or ground state is in some doubt; see the notes after the results.", "structure": {"cell": {"a": 15.834, "b": 9.019, "c": 10.955, "beta": 134.44}, "sites": [["Bi", "4e", 0, 0.2793, 0.25], ["Sn", "8f", 0.1252, 0.1965, 0.6982], ["Cl", "4e", 0, 0.6597, 0.25], ["Cl", "8f", 0.1589, 0.0871, 0.4746], ["Cl", "8f", 0.0838, 0.184, 0.1129], ["Cl", "8f", 0.1363, 0.4336, 0.5902]], "relaxed_in": "r²SCAN+rVV10", "starting_structure": "a calculated one from the Alexandria database"}, "values": {"mean_charges_e": {"Bi": 1.76, "Sn": 1.32, "Cl": -0.63}, "charges_of_unlike_sites_e": {"Cl1": -0.68, "Cl2": -0.61, "Cl3": -0.61, "Cl4": -0.64}, "mean_basin_volumes_Å3": {"Bi": 22.4, "Sn": 26.7, "Cl": 29.1}}, "ground_state": {"method": "r²SCAN+rVV10", "program": "our DFT code", "energy_above_hull_meV_per_atom": 56, "magnetic_order": "none"}, "notes_on_the_results": {"notes": ["The remaining notes are on the crystal's structure and ground state.", "The crystal's relaxation moved far from the starting structure."]}, "run_times": {"this_property": ["Our DFT code, r²SCAN+rVV10 single point with Bader charges (20 atoms, 4×4×4 k-mesh): 26 s on 16 vCPUs (Intel Xeon)."]}}